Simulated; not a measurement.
{"formula": "KAc2TaO6", "space_group": "C2/m", "property": "refractive index and optical absorption", "method": {"name": "r²SCAN by independent particles, moved to HSE06's gap, without excitons, local fields, phonons or spin–orbit coupling", "program": "dft", "known_error": "In our tests on 54 crystals with direct gaps over 1.2 eV, it missed the refractive index measured below the gap by 3% on average, while Abbe numbers were about a quarter too high, and absorption near the edge was often only half the measured."}, "notes": ["The onsets share the error of HSE06's gap. In our tests on 35 oxides of early transition metals to which it gave over 4 eV, HSE06's gap was always wider than the measured one, mostly an edge of absorption, by 1.0 eV on average.", "Coordinates of k are in the reciprocal axes of the conventional cell.", "The remaining notes are on the crystal's structure and ground state.", "In a wide-gap oxide of Ti, V, Nb, Ta, Mo or W, the gap in r²SCAN is typically 0 to 15% below the measured edge of absorption, by our tests."], "structure": {"cell": {"a": 13.072, "b": 5.936, "c": 9.115, "beta": 106.22}, "sites": [["K", "4i", 0.1145, 0, 0.486], ["Ac", "4i", 0.1302, 0, 0.9263], ["Ac", "4i", 0.4091, 0, 0.7869], ["Ta", "4i", 0.3402, 0, 0.2976], ["O", "4g", 0, 0.2534, 0], ["O", "4i", 0.3185, 0, 0.4883], ["O", "8j", 0.0512, 0.2747, 0.7018], ["O", "8j", 0.2397, 0.2253, 0.1728]], "relaxed_in": "r²SCAN", "starting_structure": "a guess, made by putting other elements into another crystal's structure, and relaxing or resizing it with learned potentials"}, "values": {"refractive_index_at_long_wavelengths": 1.9, "electronic_permittivity": 3.61, "refractive_index_at_589_nm": 1.93, "refractive_index_at_589_nm_by_polarisation": {"at 34° from c": 1.92, "along b": 1.93, "at 17° from a": 1.94}, "birefringence_at_long_wavelengths": 0.019, "birefringence_at_589_nm": 0.021, "abbe_number": 43, "onset_of_direct_absorption_at_1_per_μm_eV": 5.56, "onset_above_band_gap_eV": 0.3, "onset_of_direct_absorption_at_10_per_μm_eV": 6.2, "direct_absorption_at_589_nm_per_μm": 0, "efficiency_of_an_ideal_solar_cell_0.5_μm_thick_by_direct_absorption_percent": 0.0}, "ground_state": {"method": "r²SCAN", "program": "dft", "energy_above_hull_meV_per_atom": 0, "magnetic_order": "none"}, "notes_on_the_results": {"notes": ["Every transition is moved up by 1.01 eV, which makes the least direct gap 5.26 eV, as in HSE06. That is also its band gap, to within 0.02 eV.", "The transition across r²SCAN's least direct gap, at the zone-boundary point k = (1, 0, −0.5), is weak: its Kane energy 2|p|²/m is 0.09 eV, as a mean over polarisations. The first transition at that point whose mean Kane energy is 1 eV or more lies 1.43 eV higher.", "Some polarisation reaches 1 per μm at 5.32 eV, and at 5.71 eV all of them do, a spread of 0.39 eV. The first polarisation lies along b and the last at 31° from c, 90° apart.", "Up to 12 eV, the mean ε₂, smoothed by 0.1 eV, has peaks of 3.0 at 6.9 eV, 4.0 at 8.0 eV and 5.3 at 10.0 eV."]}, "run_times": {"this_property": ["HSE06 single point with band energies (20 atoms, 24 k-points, bands at 4 k-points): 43 s on 32 vCPUs (Intel Xeon).", "r²SCAN single point with independent-particle optics, 2 runs (20 atoms, 50 k-points): 91 s (1 k-point for the optics, 96 empty bands) and 28 min (127 empty bands, k·p interpolation between the k-points) on 4 vCPUs (Intel Xeon).", "Together these used 2.4 vCPU-hours."]}}